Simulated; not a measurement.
{"formula": "GdSiTe3", "space_group": "R-3", "property": "refractive index and optical absorption", "method": {"name": "r²SCAN+rVV10 by independent particles, moved to HSE06's gap, without excitons, local fields, phonons or spin–orbit coupling", "program": "dft", "known_error": "We have no test on magnets, and in our tests on 54 other crystals with direct gaps over 1.2 eV, it missed the refractive index measured below the gap by 3% on average."}, "notes": ["In a magnet one shift for all transitions is crude, and those within an ion's own shell, which colour many such crystals, are missing. Local fields would lower the index and the absorption most for light polarised perpendicular to its layers. In our tests on four layered semiconductors, that index less the one within the layers was 0.2 to 0.6 too high, so a large birefringence may be half the real one, and a small one many times too small or of the wrong sign. If p, d or f levels of Te form a band edge, spin–orbit coupling mixes them, which can brighten a weak or forbidden transition, though not one that parity forbids, and can shrink the spread between polarisations. r²SCAN+rVV10 misplaces the f levels of Gd, so the transitions from or to them are unreliable.", "The onsets share the error of HSE06's gap. In our tests on 150 semiconductors to which it gave 1 to 4 eV, HSE06 missed the measured gap by 0.3 eV on average, and was up to about 1 eV too narrow in ionic ones.", "The remaining notes are on the crystal's structure and ground state.", "Without spin–orbit coupling, a narrow gap in r²SCAN+rVV10 of a compound of Sb, Te, Hg or Tl can be too wide as well as too narrow.", "With spin–orbit coupling a gap in r²SCAN+rVV10 is usually too narrow, so it needn't be nearer the real one than the gap without.", "r²SCAN+rVV10 can choose the wrong magnetic order, or give one to a crystal that really has none."], "caution": "Some of these results are doubtful; see the notes after them.", "structure": {"cell": {"a": 7.305, "c": 21.78}, "sites": [["Gd", "6c", 0, 0, 0.1675], ["Si", "6c", 0, 0, 0.447], ["Te", "18f", 0.0028, 0.3294, 0.5891]], "relaxed_in": "r²SCAN+rVV10", "starting_structure": "a guess, made by putting other elements into another crystal's structure, and relaxing or resizing it with learned potentials"}, "values": {"refractive_index_at_long_wavelengths": 2.9, "electronic_permittivity": 8.41, "refractive_index_at_589_nm": 3.47, "refractive_index_at_589_nm_by_polarisation": {"across c": 3.64, "along c": 3.09}, "birefringence_at_long_wavelengths": 0.31, "birefringence_at_589_nm": 0.583, "abbe_number": null, "onset_of_direct_absorption_at_1_per_μm_eV": 1.73, "onset_above_band_gap_eV": 0.21, "onset_of_direct_absorption_at_10_per_μm_eV": 2.22, "direct_absorption_at_589_nm_per_μm": 7.5, "efficiency_of_an_ideal_solar_cell_0.5_μm_thick_by_direct_absorption_percent": 24.2}, "ground_state": {"method": "r²SCAN+rVV10", "program": "dft", "energy_above_hull_meV_per_atom": 2, "magnetic_order": "antiferromagnetic"}, "notes_on_the_results": {"notes": ["Every transition is moved up by 0.35 eV, which makes the least direct gap 1.56 eV, as in HSE06. The band gap in HSE06 is 1.52 eV, and without phonons nothing is absorbed between the two.", "The transition across r²SCAN+rVV10's least direct gap is forbidden or nearly so: its Kane energy 2|p|²/m is under 0.01 eV. The first transition at that point whose mean Kane energy is 1 eV or more lies 1.01 eV higher.", "Some polarisation reaches 1 per μm at 1.72 eV, and at 1.84 eV all of them do, a spread of 0.12 eV. By axis, it is first reached at 1.72 eV across c and 1.84 eV along c.", "Up to 9 eV, the mean ε₂, smoothed by 0.1 eV, has a peak of 13 at 5.0 eV.", "Light of 589 nm lies above the direct gap, so the index there is the real part of a complex one, which we haven't tested and which can change fast with the wavelength. The mean index rises by 0.2937 from 656 to 486 nm, for an Abbe number of 8.4, which doesn't count, since the crystal absorbs at or near those wavelengths.", "Sunlight (AM1.5G) offers 28.4 mA/cm² above the band gap of 1.52 eV, of which a film 500 nm thick on a mirror, with no reflection at its front, absorbs 21.7. With only the radiative loss of a perfect absorber with that gap, a film's efficiency would be 24.2%.", "The order of its spins splits polarisations that the given structure makes alike, so the spread of the onsets is unsure, and the birefringence may owe something to that order.", "Spin–orbit coupling, which is left out, narrows the band gap by an estimated 0.20 eV, and may move the onsets by as much. The absorption at 589 nm could then be much stronger.", "The remaining notes are on the crystal's structure and ground state.", "The ground state's band edges weren't searched for again with spin–orbit coupling, so its gap with that may be too wide."]}, "run_times": {"this_property": ["HSE06 single point with band energies (20 atoms, 18 k-points, bands at 7 k-points, spin-polarised): 2.0 min on 32 vCPUs (Intel Xeon).", "PBEsol+U single point (20 atoms, 4 k-points, spin-polarised): 16 s on 4 vCPUs (Intel Xeon).", "HSE06 single point (20 atoms, 18 k-points, spin-polarised): 55 s on 32 vCPUs (Intel Xeon).", "r²SCAN+rVV10 single point with independent-particle optics (20 atoms, 64 k-points, 303 bands, k·p interpolation between the k-points, spin-polarised): 5.5 min on 16 vCPUs (Intel Xeon).", "r²SCAN+rVV10 single point with independent-particle optics (20 atoms, 64 k-points, 1 k-point for the optics, 81 empty bands, spin-polarised): 2.4 min on 16 vCPUs (Intel Xeon).", "Together these used 3.7 vCPU-hours."]}}